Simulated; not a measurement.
{"formula": "BaCoAl4", "space_group": "Pmma", "property": "optical response and colour of a metal", "method": {"name": "r²SCAN", "program": "dft", "known_error": "In our tests on 21 metals, its reflectance near 633 nm missed the measured one by 4 percentage points in the median, but by 19 to 28 in copper, TiN and AuAl₂, and in an earlier test by 38 in VN."}, "notes": ["The spectrum is that of independent particles, without local fields or spin–orbit coupling. The free electrons' damping isn't calculated, but taken as 0.1 eV. The transitions between bands are smeared by 0.1 eV, and their lifetimes, which would smooth peaks and dips, are left out.", "A reflectance is a flat surface's at normal incidence, and the colour is that of its mirror reflection in daylight. They and ε are means over polarisations. The film is free-standing and has that mean ε, and the sunlight is AM1.5G. The sphere is far smaller than the wavelength, and a value for a range is a mean over photon energy. The dip is the lowest clear local minimum from 390 to 750 nm, and its place is only rough.", "The lowest plasmon is taken as the first energy at which ε₁ rises through zero with an ε₂ under 2, or under 5 if that zero is sharp. The strongest peak of energy loss can lie far higher. Over 8 eV ε₁ often grazes zero, so the plasmon can be many eV wide, and another zero could have counted. Its energy hasn't been tested against measurement.", "The remaining notes are on the crystal's structure and ground state.", "r²SCAN puts the magnetic metals Cr, Fe and Co too low in energy beside many of their compounds, so one that has been made can seem unstable, most of all where that element is among its competing phases."], "structure": {"cell": {"a": 7.827, "b": 4.002, "c": 7.868}, "sites": [["Ba", "2e", 0.25, 0, 0.4096], ["Co", "2e", 0.25, 0, 0.8476], ["Al", "2a", 0, 0, 0], ["Al", "2f", 0.25, 0.5, 0.0564], ["Al", "4j", 0.0775, 0.5, 0.7616]], "relaxed_in": "r²SCAN", "starting_structure": "a calculated one from the Alexandria database"}, "values": {"unscreened_plasma_energy_of_free_electrons_eV": 3.11, "least_unscreened_plasma_energy_over_polarisations_eV": 2.61, "polarisation_of_plasmon_and_onset": "along b", "lowest_plasmon_eV": 12.44, "interband_onset_eV": null, "reflectance_percent": {"450 nm": 49, "550 nm": 50, "633 nm": 49, "650 nm": 49}, "permittivity_at_633_nm": {"ε1": 6.0, "ε2": 20}, "dip_in_reflectance": {"wavelength_nm": 700, "reflectance_percent": 48}, "interband_ε2": {"0.5 eV": 32, "0.75 eV": 24, "1 eV": 23, "1.25 eV": 23, "1.5 eV": 20, "2 eV": 20, "3 eV": 17, "5 eV": 7.6}, "colour_CIELAB": {"L*": 76, "a*": -2, "b*": 1, "C*": 2}, "sunlight_absorbed_by_an_opaque_piece_percent": 48, "daylight_through_a_10_nm_film_percent": 23, "width_of_hyperbolic_range_eV": 0.0, "absorption_of_a_small_sphere_in_water_um2_per_um3": {"400 to 700 nm": 13, "700 to 1350 nm": 5.7}, "mean_interband_ε2_from_800_to_2500_nm": 24}, "ground_state": {"method": "r²SCAN", "program": "dft", "energy_above_hull_meV_per_atom": 60, "magnetic_order": "none"}, "notes_on_the_results": {"notes": ["The free electrons' plasma energy is 3.11 eV (3.0 along a, 3.6 along b and 2.6 along c). The plasmon is given for light polarised along b, where the crystal conducts best. That polarisation's ε₁ first rises through zero at 0.83 eV, but with an ε₂ of 16 that is too damped to count as a plasmon. The lowest zero that is sharp, or has little loss, is the plasmon at 12.44 eV.", "For light polarised along b, the ε₂ of the transitions between bands is already over 1 at 0.3 eV, the lowest energy that is looked at, so no onset is given. A clear window, in which it stays under 1 just above the plasmon, is looked for only where the plasmon lies under 5 eV.", "At 633 nm, by axis, ε is 6.0 + 25i along a, 7.0 + 20i along b and 5.0 + 14i along c. Depending on the polarisation, it reflects 54% along a, 49% along b and 44% along c, a contrast of 10 points.", "The absorption of a small sphere of it in water has no strong, clear peak between 0.5 and 5 eV, but rises to 69 μm² per μm³ by 5 eV. The sphere's plasmon needs ε₁ near −3.5 and a small ε₂.", "From 2.25 eV to 4.11 eV, ε₁ is negative for one polarisation and positive for another, and that is the widest of several such stretches. But to count as hyperbolic it has to be larger in size than ε₂ in both, and no such range is 0.05 eV wide. Within that stretch it comes nearest at 3.48 eV, where ε is −3.9 + 15i along a, −4.3 + 15i along b and 2.8 + 10i along c."]}, "run_times": {"this_property": ["r²SCAN single point with independent-particle optics (12 atoms, 224 k-points, 112-point k-mesh for the optics, 131 bands, k·p interpolation between the k-points): 92 s on 4 vCPUs (AMD EPYC)."]}}